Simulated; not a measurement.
{"formula": "AuGaS2", "space_group": "Fdd2", "property": "spin–orbit splittings at the band edges", "method": {"name": "r²SCAN with spin–orbit coupling", "program": "dft", "known_error": "In our tests on 11 semiconductors with no atom heavier than tellurium, r²SCAN's split-off energies were typically 5% under the measured ones (in Carrier and Wei, arXiv:cond-mat/0403409), while its gaps are usually too narrow, and its spin splittings have had only one test against measurement (Sakano et al., arXiv:1205.3005)."}, "notes": ["The bands, and so the gap, were made self-consistent with spin–orbit coupling, with no atom moved.", "Coordinates of k are in the reciprocal axes of the conventional cell.", "The remaining notes are on the crystal's structure and ground state.", "The gap in r²SCAN is typically 20 to 30% too narrow, by our tests."], "caution": "The crystal's structure or ground state is in some doubt; see the notes after the results.", "values": {"r²SCAN_gap_without_the_coupling_eV": 1.98, "r²SCAN_gap_with_the_coupling_eV": 1.91, "valence_top_at": "near k = (0.46, 0.71, 0)", "conduction_bottom_at": "near k = (0.02, 0.01, 0.01)", "valence_spin_splitting_meV": 54, "conduction_spin_splitting_meV": 12, "conduction_spin_splitting_coefficient_α_eV_Å": 0.5}, "structure": {"cell": {"a": 7.906, "b": 8.133, "c": 10.974}, "sites": [["Au", "8a", 0, 0, 0], ["Ga", "8a", 0, 0, 0.4089], ["S", "16b", 0.0335, 0.2607, 0.8029]], "relaxed_in": "r²SCAN", "starting_structure": "a guess, made by putting other elements into another crystal's structure, and relaxing or resizing it with learned potentials"}, "ground_state": {"method": "r²SCAN", "program": "dft", "energy_above_hull_meV_per_atom": 81, "magnetic_order": "none"}, "notes_on_the_results": {"notes": ["Without the coupling, neither edge is a threefold level that lies clear of the other bands, so no split-off energy is given.", "Spins at the valence edge: the band's two branches lie 54 meV apart. The edge is a valley away from the k-points at which time reversal makes them meet, so it has no linear coefficient. Of such points the band comes nearest to the edge at the zone-boundary point k = (0.5, 0.5, 0.5), 134 meV lower, near which its branches part by 2αk, with α of 0.70 eV Å along [3 2 3], 0.15 roughly along [3 −1 −1], and next to nothing at right angles to both.", "Spins at the conduction edge: the band's two branches lie 12 meV apart. The edge lies 0.013 Å⁻¹ from Γ, where time reversal makes them meet, and 2.3 meV lower than the band there. Near Γ they part by 2αk, with a linear coefficient α of 0.50 eV Å along [1 0 0] and next to nothing across it. The spins keep mostly to one axis, along [0 1 0]. Their component along it makes up 100% of their squared length, with each direction of k weighted by its splitting squared. Rashba's pattern makes up 44% of the spins' squared length, with the same weights.", "The remaining notes are on the crystal's structure and ground state.", "Another structure of this formula, one built by analogy with a form of AgGaS₂, in space group Cc, lies 46 meV per atom below the crystal."]}, "run_times": {"this_property": ["r²SCAN+SOC single point with band energies (8 atoms, 4×4×4 k-mesh, with a search for the band edges over many further k-points): 20 s on 16 vCPUs (Intel Xeon)."]}}